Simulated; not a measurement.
{"formula": "KPdCl2F", "space_group": "P4/mmm", "property": "magnetic ground state among collinear orders", "method": {"name": "r²SCAN", "program": "dft", "known_error": "On insulators without a U in our tests, it told rightly whether a magnet has a net moment or is an antiferromagnet in 124 of 135, missed measured ordered moments by 0.4 μB on average, and gave an order to 9 of 22 that really have none. Its competing phases and elements may have used any of our builds. Put on one zero, their energies agreed within 0.13 meV per atom in nine of ten, but about one magnetic run in fifty ended in another state."}, "notes": ["The moments are spins alone, and a site's is that within a sphere whose radius is about 0.4 of its atom's shortest bond."], "caution": "Some of these results are doubtful; see the notes after them.", "values": {"magnetic_order": "antiferromagnetic", "kind_of_order_is_decided_in_this_method": true, "net_moment_μB_per_formula_unit": 0.0, "site_moments_μB": {"Pd": [0.87, -0.87]}, "list_of_orders": [{"order": "the ground state's order (spins opposed in all of the Pd–Pd pairs at 4.20 Å and all at 4.95 Å)", "energy_meV_per_magnetic_atom": -159}, {"order": "spins opposed in none of the Pd–Pd pairs at 4.20 Å and all at 4.95 Å (0.5 μB on Pd)", "energy_meV_per_magnetic_atom": -59}, {"order": "spins opposed in none of the Pd–Pd pairs at 4.20 Å and half at 4.95 Å (0.4 μB on Pd)", "energy_meV_per_magnetic_atom": -38}, {"order": "parallel spins (0.3 μB on Pd)", "energy_meV_per_magnetic_atom": -28}, {"order": "no moments", "energy_meV_per_magnetic_atom": 0}]}, "structure": {"cell": {"a": 4.962, "c": 4.248}, "sites": [["K", "1a", 0, 0, 0], ["Pd", "1d", 0.5, 0.5, 0.5], ["Cl", "2e", 0, 0.5, 0.5], ["F", "1c", 0.5, 0.5, 0]], "relaxed_in": "r²SCAN", "starting_structure": "a calculated one from the Alexandria database"}, "ground_state": {"method": "r²SCAN", "program": "dft", "energy_above_hull_meV_per_atom": 37}, "notes_on_the_results": {"notes": ["By their coarse meshes of k-points, the list's energies can be several meV off.", "Spins are opposed in all of the Pd–Pd pairs at 4.25 Å and in all at 4.96 Å. The spins form alternating (111) layers, 2.7 Å apart. The pairs that Cl or F bridges at over 140° are Pd–F–Pd at 4.25 Å (180°), all opposed; and Pd–Cl–Pd at 4.96 Å (180°), all opposed.", "This is the lowest state found from nine collinear starts. The list's distances and energies, per Pd, are from rougher runs with fewer k-points, on the structure relaxed from parallel spins. With the two compared states relaxed and with the full k-points, this state lies 119 meV per Pd below the state without moments. The list leaves out further states, from −10.2 up. In the list, the states at −59, −38, −28 and 0 are metals.", "Without a U, the gap in r²SCAN of a compound with moments on an open d shell can be several times too narrow."]}}